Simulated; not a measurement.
{"material": "amorphous Mg₀.₆Hf₀.₄O₁.₄ on SiGe", "family": "amorphous insulators on silicon, germanium and other cubic channels", "design": {"channel": "SiGe", "host": "Mg", "guest": "Hf", "share": 0.4, "nitrogen": 0}, "what": "one periodic stack of amorphous Mg₀.₆Hf₀.₄O₁.₄ and SiGe(001), with two interfaces", "formula": "Hf22Mg33Ge44O93Si44", "method": "A stack is periodic, with two abrupt interfaces on SiGe(001), and has no native oxide, interlayer, hydrogen or fixed charge. The insulator has just enough extra anions to take the electrons of the faces' cut bonds. The channel is an unstrained, ordered cell of eight atoms, and not a random alloy. The insulator was melted and quenched between the faces by the learned potential PET-MAD, with every mass set to 25 u, under restraints that keep the channel whole, its back bonds free of anions, the anions apart and the film unpolarised. Then r²SCAN relaxed it for up to about eight steps at one k-point, with the channel's inner planes held, and lined up the two sides by the potentials at their atoms. The insulator's edges are medians over 6 cells of the glass alone, which PET-MAD quenched and r²SCAN relaxed. They are from PBE0 with 1/ε∞ of exact exchange, in one snapshot of PET-MAD's zero-point and 300 K vibrations. The channel's edges are HSE06's at r²SCAN's lattice, with the valence edge raised as spin–orbit coupling raises r²SCAN's. The code is our DFT code, but for the channel's lattice and spin–orbit shift and the glass's ε∞, which are VASP's.", "check_against_measurements": {"summary": "This method failed its check, against internal photoemission from one group on 12 channels and photoemission from seven groups on silicon. Between channels, a change in the insulator's conduction edge over the channel's valence edge was 0.68 eV off (root mean square), where 0.5 was allowed and predicting no change gives 0.70. A change of insulator was 0.69 eV off for electrons, against 0.64, and 0.87 for holes, against 0.92. Without silica, both were about twice as far off as predicting no change. Against internal photoemission, the conduction edges of insulators other than silica lay 0.5 eV too low on silicon, on average, and 0.5 eV too high on germanium. Barriers for holes were 0.7 eV too high on average, and Al₂O₃'s and HfO₂'s on silicon 0.9 to 2.3 eV too high. Nine of the alloy channels weren't compared, SiGe among them. The channel's gap, which the barrier for electrons subtracts, is unchecked, as are the density, the permittivity and the bonds.", "properties": {}}, "caveats": ["The potential feels no long-range field, and it sets where the ions near the interface end up, and so the interface's dipole. Melting eight pairs again in r²SCAN moved their mean barriers by up to 0.7 eV, and the standard errors leave that out.", "A stack has a gap if r²SCAN gives it over 0.3 eV at its one k-point. The others are averaged in, and the mean is unsound if they are the majority.", "By our own rule, a cell is partly crystallised if its cations' strongest Bragg peak is over half a perfect crystal's. Glassy ones have 0.15 to 0.4 of it, and some lie between.", "The hybrid's gaps of these glasses can miss those of real films by about 2 eV either way. Silica's is 9.9 eV against a measured 8.9 (Afanas'ev and Stesmans, 2000)."], "this_stack": {"electron_barrier_ev": 2.484, "hole_barrier_ev": 2.852, "r2scan_gap_at_one_k_point_ev": 1.045}, "mean_of_all_stacks": {"electron_barrier_ev": 1.997, "hole_barrier_ev": 3.338, "percent_with_a_gap": 100.0}, "partly_crystallised": false, "strongest_bragg_peak_of_the_cations": 0.204, "mean_atom_of_the_channel_faces": {"bonds_to_insulator_anions": 2.0, "bonds_to_insulator_cations": 0.125, "bonds_along_the_face": 0.0, "share_with_under_four_bonds": 0.0}, "largest_force_left_ev_angstrom": 0.1, "quench_ps": 13.8, "structure_from_learned_potential": {"lattice_angstrom": [[11.106, 0.0, 0.0], [0.0, 11.106, 0.0], [0.0, 0.0, 31.605]], "sites_fractional": [["Si", 0.0259, 0.0113, 0.4401], ["Ge", 0.2321, 0.245, 0.4381], ["Si", 0.0199, 0.5379, 0.4423], ["Ge", 0.2353, 0.7463, 0.4453], ["Si", 0.5232, 0.0281, 0.4403], ["Ge", 0.7339, 0.2434, 0.4339], ["Si", 0.5084, 0.4997, 0.4388], ["Ge", 0.7233, 0.7134, 0.4429], ["Si", 0.1146, 0.3875, 0.3978], ["Ge", 0.3796, 0.1264, 0.3961], ["Si", 0.123, 0.8732, 0.3954], ["Ge", 0.3799, 0.6302, 0.3996], ["Si", 0.612, 0.3726, 0.3912], ["Ge", 0.881, 0.1189, 0.3973], ["Si", 0.6185, 0.8734, 0.4001], ["Ge", 0.8784, 0.6285, 0.3952], ["Si", 0.0015, 0.2516, 0.3532], ["Ge", 0.2482, 0.9998, 0.3523], ["Si", 0.002, 0.7515, 0.3512], ["Ge", 0.249, 0.5045, 0.3538], ["Si", 0.4976, 0.2463, 0.3494], ["Ge", 0.7476, 0.996, 0.3538], ["Si", 0.5016, 0.7516, 0.3533], ["Ge", 0.7476, 0.4999, 0.3516], ["Si", 0.1223, 0.125, 0.3075], ["Ge", 0.3778, 0.375, 0.3075], ["Si", 0.1223, 0.625, 0.3075], ["Ge", 0.3778, 0.875, 0.3075], ["Si", 0.6223, 0.125, 0.3075], ["Ge", 0.8778, 0.375, 0.3075], ["Si", 0.6223, 0.625, 0.3075], ["Ge", 0.8778, 0.875, 0.3075], ["Si", 0.0027, 0.0, 0.2636], ["Ge", 0.2472, 0.25, 0.2636], ["Si", 0.0027, 0.5, 0.2636], ["Ge", 0.2472, 0.75, 0.2636], ["Si", 0.5027, 0.0, 0.2636], ["Ge", 0.7472, 0.25, 0.2636], ["Si", 0.5027, 0.5, 0.2636], ["Ge", 0.7472, 0.75, 0.2636], ["Si", 0.1223, 0.375, 0.2196], ["Ge", 0.3778, 0.125, 0.2196], ["Si", 0.1223, 0.875, 0.2196], ["Ge", 0.3778, 0.625, 0.2196], ["Si", 0.6223, 0.375, 0.2196], ["Ge", 0.8778, 0.125, 0.2196], ["Si", 0.6223, 0.875, 0.2196], ["Ge", 0.8778, 0.625, 0.2196], ["Si", 0.0027, 0.25, 0.1757], ["Ge", 0.2472, 0.0, 0.1757], ["Si", 0.0027, 0.75, 0.1757], ["Ge", 0.2472, 0.5, 0.1757], ["Si", 0.5027, 0.25, 0.1757], ["Ge", 0.7472, 0.0, 0.1757], ["Si", 0.5027, 0.75, 0.1757], ["Ge", 0.7472, 0.5, 0.1757], ["Si", 0.1223, 0.125, 0.1318], ["Ge", 0.3778, 0.375, 0.1318], ["Si", 0.1223, 0.625, 0.1318], ["Ge", 0.3778, 0.875, 0.1318], ["Si", 0.6223, 0.125, 0.1318], ["Ge", 0.8778, 0.375, 0.1318], ["Si", 0.6223, 0.625, 0.1318], ["Ge", 0.8778, 0.875, 0.1318], ["Si", 0.9958, 0.0055, 0.0875], ["Ge", 0.2554, 0.2454, 0.0883], ["Si", 0.0047, 0.4991, 0.0884], ["Ge", 0.253, 0.7479, 0.0887], ["Si", 0.5093, 0.9919, 0.0879], ["Ge", 0.7476, 0.25, 0.0854], ["Si", 0.5035, 0.4966, 0.0886], ["Ge", 0.7486, 0.7525, 0.086], ["Si", 0.1335, 0.3781, 0.0468], ["Ge", 0.3907, 0.1178, 0.0455], ["Si", 0.1196, 0.8739, 0.0496], ["Ge", 0.3907, 0.6271, 0.045], ["Si", 0.6098, 0.368, 0.0423], ["Ge", 0.8815, 0.1317, 0.0382], ["Si", 0.6253, 0.8768, 0.0388], ["Ge", 0.8859, 0.6277, 0.0444], ["Si", 0.0448, 0.237, 0.0018], ["Ge", 0.2364, 0.0074, 0.0069], ["Si", 0.0293, 0.7388, 0.0028], ["Ge", 0.2391, 0.5268, 0.0025], ["Si", 0.506, 0.2261, 0.9956], ["Ge", 0.7285, 0.0287, 0.9922], ["Si", 0.531, 0.7206, 0.998], ["Ge", 0.7408, 0.5066, 0.006], ["O", 0.6204, 0.1466, 0.9785], ["Mg", 0.5981, 0.2916, 0.7662], ["Mg", 0.3592, 0.941, 0.5291], ["O", 0.7742, 0.9813, 0.9416], ["Hf", 0.0196, 0.9237, 0.819], ["O", 0.0447, 0.7611, 0.6532], ["O", 0.7385, 0.4265, 0.5521], ["O", 0.9843, 0.8153, 0.9615], ["O", 0.2542, 0.882, 0.7132], ["O", 0.724, 0.0419, 0.6374], ["O", 0.4335, 0.394, 0.7463], ["O", 0.0525, 0.7431, 0.5634], ["Hf", 0.5116, 0.8448, 0.8423], ["O", 0.4109, 0.7175, 0.874], ["O", 0.4561, 0.4938, 0.5733], ["O", 0.9131, 0.7738, 0.8092], ["O", 0.5588, 0.4737, 0.9055], ["O", 0.3262, 0.7738, 0.6137], ["Mg", 0.3981, 0.4656, 0.8037], ["O", 0.1873, 0.8273, 0.8038], ["Mg", 0.7623, 0.7737, 0.8397], ["O", 0.8718, 0.9178, 0.7221], ["O", 0.4873, 0.2599, 0.5437], ["O", 0.0614, 0.4337, 0.7244], ["O", 0.1724, 0.232, 0.7203], ["O", 0.763, 0.2366, 0.7839], ["Hf", 0.7235, 0.2048, 0.6675], ["Hf", 0.8527, 0.0831, 0.7531], ["O", 0.8691, 0.0379, 0.8172], ["O", 0.1402, 0.0129, 0.8661], ["Mg", 0.6948, 0.5747, 0.921], ["Mg", 0.0121, 0.2993, 0.6867], ["O", 0.242, 0.3727, 0.793], ["O", 0.2448, 0.9419, 0.9549], ["Mg", 0.0514, 0.5748, 0.5319], ["O", 0.7903, 0.4597, 0.9553], ["O", 0.1281, 0.6396, 0.9889], ["Hf", 0.0549, 0.584, 0.6894], ["Mg", 0.1096, 0.8723, 0.5255], ["Hf", 0.5065, 0.4249, 0.6879], ["O", 0.2358, 0.5765, 0.7108], ["Mg", 0.4017, 0.5581, 0.9099], ["O", 0.6304, 0.5727, 0.4549], ["Hf", 0.7027, 0.6298, 0.6854], ["Mg", 0.888, 0.7477, 0.7472], ["O", 0.7748, 0.6976, 0.4951], ["O", 0.2846, 0.4823, 0.9515], ["Hf", 0.4546, 0.6512, 0.6051], ["O", 0.6455, 0.632, 0.9818], ["O", 0.9394, 0.9079, 0.8829], ["Mg", 0.1416, 0.1781, 0.7762], ["Hf", 0.8659, 0.3231, 0.8255], ["O", 0.1872, 0.7713, 0.8948], ["Mg", 0.9327, 0.5931, 0.8493], ["O", 0.6937, 0.4757, 0.6468], ["Mg", 0.669, 0.5401, 0.7934], ["Hf", 0.3463, 0.3885, 0.5314], ["Mg", 0.0665, 0.8832, 0.7064], ["O", 0.1652, 0.5487, 0.6322], ["O", 0.9879, 0.165, 0.5536], ["O", 0.3983, 0.9587, 0.8762], ["Mg", 0.2299, 0.7198, 0.7451], ["O", 0.6072, 0.5482, 0.7343], ["O", 0.455, 0.7444, 0.9562], ["O", 0.974, 0.4194, 0.8742], ["O", 0.5303, 0.9048, 0.6601], ["O", 0.8402, 0.6412, 0.5892], ["O", 0.8232, 0.4924, 0.814], ["Hf", 0.1259, 0.3981, 0.602], ["O", 0.9716, 0.4454, 0.6485], ["Mg", 0.12, 0.135, 0.5132], ["Mg", 0.5195, 0.7157, 0.7607], ["O", 0.0049, 0.96, 0.4867], ["Mg", 0.8564, 0.2865, 0.5325], ["Mg", 0.3538, 0.836, 0.9195], ["Hf", 0.3111, 0.1119, 0.8593], ["Hf", 0.4219, 0.1687, 0.5979], ["Hf", 0.9176, 0.8041, 0.61], ["O", 0.7863, 0.8982, 0.5731], ["O", 0.1207, 0.1247, 0.4496], ["O", 0.6263, 0.305, 0.7074], ["Hf", 0.0994, 0.9064, 0.915], ["O", 0.4315, 0.4447, 0.4772], ["O", 0.2206, 0.2622, 0.8834], ["O", 0.9809, 0.4243, 0.5651], ["O", 0.7879, 0.3274, 0.4761], ["O", 0.7652, 0.2597, 0.8782], ["O", 0.205, 0.0142, 0.548], ["O", 0.6229, 0.1324, 0.4556], ["Hf", 0.2441, 0.4035, 0.7293], ["O", 0.0455, 0.0243, 0.7649], ["O", 0.0354, 0.3078, 0.9576], ["O", 0.4906, 0.0226, 0.5695], ["O", 0.2049, 0.49, 0.5476], ["O", 0.2595, 0.8161, 0.4949], ["O", 0.2872, 0.0998, 0.7991], ["O", 0.3071, 0.0712, 0.6361], ["Hf", 0.1485, 0.3994, 0.8463], ["Hf", 0.846, 0.0797, 0.5851], ["O", 0.3562, 0.6424, 0.7865], ["Hf", 0.2509, 0.6811, 0.8387], ["O", 0.0571, 0.7237, 0.734], ["O", 0.8642, 0.6093, 0.7076], ["O", 0.4728, 0.9931, 0.4861], ["Mg", 0.3526, 0.9052, 0.6593], ["O", 0.1034, 0.2406, 0.6358], ["O", 0.6694, 0.908, 0.8616], ["Mg", 0.7696, 0.5009, 0.4948], ["O", 0.0327, 0.2747, 0.8123], ["Mg", 0.8392, 0.8223, 0.9249], ["O", 0.1447, 0.1333, 0.9887], ["O", 0.2794, 0.2831, 0.5826], ["O", 0.3094, 0.5016, 0.8596], ["Mg", 0.1239, 0.0901, 0.5989], ["O", 0.9497, 0.5068, 0.4854], ["O", 0.103, 0.58, 0.8344], ["O", 0.5742, 0.7516, 0.578], ["O", 0.55, 0.2598, 0.6295], ["O", 0.4578, 0.8761, 0.7846], ["O", 0.469, 0.2035, 0.865], ["O", 0.6169, 0.699, 0.8154], ["O", 0.8171, 0.257, 0.6162], ["O", 0.1233, 0.6316, 0.4619], ["O", 0.8075, 0.6767, 0.8907], ["O", 0.5723, 0.4002, 0.8172], ["Mg", 0.9033, 0.3636, 0.9252], ["O", 0.3417, 0.3563, 0.6735], ["Mg", 0.2495, 0.3085, 0.9419], ["Mg", 0.6077, 0.9172, 0.6016], ["O", 0.4119, 0.2632, 0.9604], ["O", 0.767, 0.7864, 0.6519], ["O", 0.5056, 0.6022, 0.6621], ["Hf", 0.5889, 0.3244, 0.8739], ["Hf", 0.6877, 0.9157, 0.6903], ["Mg", 0.5801, 0.1179, 0.5201], ["Mg", 0.2485, 0.2044, 0.6684], ["Mg", 0.5912, 0.3709, 0.5786], ["Hf", 0.838, 0.465, 0.6058], ["O", 0.88, 0.1977, 0.7034], ["O", 0.6878, 0.0728, 0.7226], ["O", 0.7402, 0.1441, 0.5414], ["O", 0.2442, 0.2678, 0.494], ["Mg", 0.7295, 0.7388, 0.5509], ["O", 0.6625, 0.7728, 0.7278], ["Mg", 0.3001, 0.9448, 0.7701], ["Mg", 0.1671, 0.7103, 0.6104], ["Mg", 0.7889, 0.0327, 0.8747], ["O", 0.9877, 0.9762, 0.612]]}, "structure_after_r2scan": {"lattice_angstrom": [[11.106, 0.0, 0.0], [0.0, 11.106, 0.0], [0.0, 0.0, 31.605]], "sites_fractional": [["Si", 0.0218, 0.0079, 0.4392], ["Ge", 0.2267, 0.2394, 0.4371], ["Si", 0.0168, 0.536, 0.4408], ["Ge", 0.2315, 0.7464, 0.4432], ["Si", 0.5206, 0.0266, 0.4397], ["Ge", 0.7308, 0.2417, 0.4336], ["Si", 0.5051, 0.4991, 0.438], ["Ge", 0.7216, 0.7118, 0.4425], ["Si", 0.1126, 0.3835, 0.3975], ["Ge", 0.3768, 0.1256, 0.3958], ["Si", 0.121, 0.8735, 0.3942], ["Ge", 0.3776, 0.6305, 0.3993], ["Si", 0.6095, 0.3702, 0.3913], ["Ge", 0.8779, 0.1184, 0.3973], ["Si", 0.6166, 0.8712, 0.4001], ["Ge", 0.8752, 0.6282, 0.3945], ["Si", 0.9994, 0.2495, 0.3527], ["Ge", 0.2474, 0.9985, 0.3514], ["Si", 0.0003, 0.7507, 0.3505], ["Ge", 0.2474, 0.5023, 0.3536], ["Si", 0.496, 0.2452, 0.349], ["Ge", 0.7461, 0.9943, 0.3534], ["Si", 0.5, 0.7504, 0.3528], ["Ge", 0.7451, 0.4975, 0.3513], ["Si", 0.1223, 0.125, 0.3075], ["Ge", 0.3778, 0.375, 0.3075], ["Si", 0.1223, 0.625, 0.3075], ["Ge", 0.3778, 0.875, 0.3075], ["Si", 0.6223, 0.125, 0.3075], ["Ge", 0.8778, 0.375, 0.3075], ["Si", 0.6223, 0.625, 0.3075], ["Ge", 0.8778, 0.875, 0.3075], ["Si", 0.0027, 0.0, 0.2636], ["Ge", 0.2472, 0.25, 0.2636], ["Si", 0.0027, 0.5, 0.2636], ["Ge", 0.2472, 0.75, 0.2636], ["Si", 0.5027, 0.0, 0.2636], ["Ge", 0.7472, 0.25, 0.2636], ["Si", 0.5027, 0.5, 0.2636], ["Ge", 0.7472, 0.75, 0.2636], ["Si", 0.1223, 0.375, 0.2196], ["Ge", 0.3778, 0.125, 0.2196], ["Si", 0.1223, 0.875, 0.2196], ["Ge", 0.3778, 0.625, 0.2196], ["Si", 0.6223, 0.375, 0.2196], ["Ge", 0.8778, 0.125, 0.2196], ["Si", 0.6223, 0.875, 0.2196], ["Ge", 0.8778, 0.625, 0.2196], ["Si", 0.0027, 0.25, 0.1757], ["Ge", 0.2472, 0.0, 0.1757], ["Si", 0.0027, 0.75, 0.1757], ["Ge", 0.2472, 0.5, 0.1757], ["Si", 0.5027, 0.25, 0.1757], ["Ge", 0.7472, 0.0, 0.1757], ["Si", 0.5027, 0.75, 0.1757], ["Ge", 0.7472, 0.5, 0.1757], ["Si", 0.1223, 0.125, 0.1318], ["Ge", 0.3778, 0.375, 0.1318], ["Si", 0.1223, 0.625, 0.1318], ["Ge", 0.3778, 0.875, 0.1318], ["Si", 0.6223, 0.125, 0.1318], ["Ge", 0.8778, 0.375, 0.1318], ["Si", 0.6223, 0.625, 0.1318], ["Ge", 0.8778, 0.875, 0.1318], ["Si", 0.9993, 0.0002, 0.0889], ["Ge", 0.2513, 0.2498, 0.0866], ["Si", 0.0009, 0.5015, 0.0884], ["Ge", 0.2529, 0.7493, 0.0882], ["Si", 0.5052, 0.9976, 0.0869], ["Ge", 0.7509, 0.2471, 0.0851], ["Si", 0.5029, 0.4958, 0.0885], ["Ge", 0.7479, 0.7533, 0.0863], ["Si", 0.1204, 0.3777, 0.0449], ["Ge", 0.3911, 0.1274, 0.0416], ["Si", 0.1233, 0.8781, 0.0475], ["Ge", 0.3863, 0.6237, 0.0449], ["Si", 0.6151, 0.3702, 0.0422], ["Ge", 0.8866, 0.1199, 0.04], ["Si", 0.6217, 0.8758, 0.0401], ["Ge", 0.8849, 0.6313, 0.0432], ["Si", 0.0326, 0.2328, 0.9998], ["Ge", 0.2333, 0.0202, 0.0037], ["Si", 0.0328, 0.7381, 0.0022], ["Ge", 0.2338, 0.5209, 0.0031], ["Si", 0.525, 0.2295, 0.9929], ["Ge", 0.735, 0.0166, 0.994], ["Si", 0.5223, 0.7255, 0.9987], ["Ge", 0.7362, 0.5139, 0.0049], ["O", 0.6366, 0.1416, 0.9811], ["Mg", 0.5839, 0.2861, 0.769], ["Mg", 0.3533, 0.9363, 0.5281], ["O", 0.7669, 0.9655, 0.9425], ["Hf", 0.0069, 0.9177, 0.818], ["O", 0.0346, 0.7549, 0.6527], ["O", 0.7299, 0.4212, 0.5518], ["O", 0.9834, 0.8121, 0.961], ["O", 0.242, 0.8765, 0.7124], ["O", 0.7152, 0.0364, 0.6375], ["O", 0.4206, 0.3891, 0.7492], ["O", 0.0444, 0.7393, 0.5627], ["Hf", 0.4988, 0.838, 0.841], ["O", 0.3988, 0.714, 0.8746], ["O", 0.4478, 0.4914, 0.5732], ["O", 0.901, 0.7673, 0.8088], ["O", 0.5427, 0.4807, 0.9051], ["O", 0.3167, 0.7703, 0.6125], ["Mg", 0.3844, 0.4572, 0.8068], ["O", 0.1754, 0.8205, 0.8033], ["Mg", 0.7493, 0.7675, 0.8389], ["O", 0.8583, 0.911, 0.7218], ["O", 0.4799, 0.2573, 0.5432], ["O", 0.0493, 0.4278, 0.7242], ["O", 0.1597, 0.2268, 0.7207], ["O", 0.7499, 0.2303, 0.7848], ["Hf", 0.7104, 0.1993, 0.6681], ["Hf", 0.838, 0.0774, 0.7533], ["O", 0.8542, 0.0288, 0.8174], ["O", 0.1254, 0.0101, 0.8633], ["Mg", 0.6772, 0.5793, 0.9203], ["Mg", 0.0013, 0.2929, 0.6866], ["O", 0.2258, 0.3679, 0.7951], ["O", 0.2367, 0.9558, 0.9516], ["Mg", 0.0402, 0.57, 0.5333], ["O", 0.7754, 0.4675, 0.9537], ["O", 0.1311, 0.6395, 0.9869], ["Hf", 0.0458, 0.5778, 0.6895], ["Mg", 0.1014, 0.8693, 0.5245], ["Hf", 0.4939, 0.4216, 0.6912], ["O", 0.225, 0.57, 0.7118], ["Mg", 0.3872, 0.5581, 0.9104], ["O", 0.6298, 0.5703, 0.4526], ["Hf", 0.6922, 0.6233, 0.6855], ["Mg", 0.8772, 0.7399, 0.7471], ["O", 0.7678, 0.6949, 0.4952], ["O", 0.2834, 0.4661, 0.9537], ["Hf", 0.4451, 0.6477, 0.6056], ["O", 0.6367, 0.6384, 0.982], ["O", 0.9296, 0.8995, 0.8828], ["Mg", 0.1248, 0.1733, 0.7765], ["Hf", 0.85, 0.3226, 0.8258], ["O", 0.1781, 0.7727, 0.8947], ["Mg", 0.9201, 0.5882, 0.8493], ["O", 0.6846, 0.4691, 0.6463], ["Mg", 0.6533, 0.5326, 0.7954], ["Hf", 0.3407, 0.3888, 0.5313], ["Mg", 0.0545, 0.8767, 0.7058], ["O", 0.1574, 0.5438, 0.6316], ["O", 0.9819, 0.1593, 0.5531], ["O", 0.3861, 0.9558, 0.8738], ["Mg", 0.2174, 0.7141, 0.7459], ["O", 0.5963, 0.541, 0.7351], ["O", 0.4428, 0.7523, 0.9579], ["O", 0.9581, 0.4142, 0.8752], ["O", 0.5196, 0.8996, 0.6591], ["O", 0.8334, 0.6351, 0.588], ["O", 0.8131, 0.4906, 0.812], ["Hf", 0.1175, 0.3927, 0.6017], ["O", 0.9643, 0.4396, 0.6474], ["Mg", 0.1213, 0.1411, 0.515], ["Mg", 0.5068, 0.708, 0.7602], ["O", 0.9943, 0.9449, 0.4832], ["Mg", 0.8492, 0.281, 0.533], ["Mg", 0.3439, 0.8374, 0.9185], ["Hf", 0.2979, 0.1065, 0.8569], ["Hf", 0.4121, 0.1636, 0.5967], ["Hf", 0.9078, 0.7982, 0.6099], ["O", 0.7778, 0.8936, 0.5732], ["O", 0.1163, 0.1198, 0.451], ["O", 0.6104, 0.2967, 0.7086], ["Hf", 0.0898, 0.908, 0.9138], ["O", 0.4292, 0.4467, 0.4771], ["O", 0.2123, 0.2552, 0.8854], ["O", 0.9719, 0.4172, 0.5643], ["O", 0.7858, 0.3247, 0.4758], ["O", 0.745, 0.2722, 0.8799], ["O", 0.1988, 0.0107, 0.5468], ["O", 0.6203, 0.13, 0.4548], ["Hf", 0.2313, 0.3972, 0.7312], ["O", 0.0308, 0.0191, 0.7645], ["O", 0.9677, 0.2683, 0.9576], ["O", 0.4819, 0.018, 0.5685], ["O", 0.1959, 0.4865, 0.5467], ["O", 0.2537, 0.813, 0.4934], ["O", 0.2738, 0.0956, 0.797], ["O", 0.2962, 0.0675, 0.6351], ["Hf", 0.1326, 0.3924, 0.8489], ["Hf", 0.8379, 0.0755, 0.5858], ["O", 0.3431, 0.6348, 0.788], ["Hf", 0.2373, 0.6754, 0.8394], ["O", 0.0457, 0.7183, 0.7337], ["O", 0.8544, 0.6031, 0.7063], ["O", 0.4673, 0.9908, 0.485], ["Mg", 0.3421, 0.9008, 0.6589], ["O", 0.096, 0.2354, 0.6357], ["O", 0.6552, 0.9012, 0.8608], ["Mg", 0.7656, 0.4975, 0.4949], ["O", 0.0169, 0.2702, 0.8134], ["Mg", 0.8368, 0.8095, 0.9256], ["O", 0.1604, 0.162, 0.9852], ["O", 0.2699, 0.2789, 0.5806], ["O", 0.2938, 0.4962, 0.862], ["Mg", 0.1172, 0.0828, 0.5995], ["O", 0.946, 0.5082, 0.4841], ["O", 0.0903, 0.5738, 0.8357], ["O", 0.5641, 0.7466, 0.5777], ["O", 0.5407, 0.2489, 0.6288], ["O", 0.4452, 0.8696, 0.7835], ["O", 0.452, 0.2013, 0.8607], ["O", 0.6031, 0.6929, 0.8151], ["O", 0.8072, 0.2517, 0.6165], ["O", 0.1228, 0.6287, 0.4574], ["O", 0.7959, 0.6721, 0.8896], ["O", 0.5604, 0.395, 0.821], ["Mg", 0.866, 0.3526, 0.9221], ["O", 0.3314, 0.3511, 0.6752], ["Mg", 0.2801, 0.2928, 0.9408], ["Mg", 0.5983, 0.9132, 0.6014], ["O", 0.458, 0.2664, 0.9492], ["O", 0.7562, 0.7788, 0.6513], ["O", 0.4963, 0.5968, 0.6622], ["Hf", 0.5665, 0.3207, 0.8797], ["Hf", 0.6773, 0.9088, 0.69], ["Mg", 0.5738, 0.1156, 0.5203], ["Mg", 0.2396, 0.1993, 0.6694], ["Mg", 0.5829, 0.3671, 0.58], ["Hf", 0.8289, 0.4591, 0.6058], ["O", 0.8677, 0.1925, 0.7038], ["O", 0.6753, 0.0665, 0.7221], ["O", 0.7348, 0.1379, 0.5409], ["O", 0.2429, 0.2671, 0.4922], ["Mg", 0.7204, 0.7342, 0.5513], ["O", 0.6477, 0.7657, 0.7267], ["Mg", 0.2883, 0.9396, 0.7691], ["Mg", 0.1578, 0.7055, 0.61], ["Mg", 0.7807, 0.0151, 0.8754], ["O", 0.9798, 0.9707, 0.6118]]}, "definitions": "The barrier for holes is the channel's valence edge less the insulator's, and that for electrons is the insulator's conduction edge less the channel's. By our own rule, the glass's valence edge passes over one filled level for every 20 anions, which in oxides usually puts it 0.2 to 0.7 eV under the highest, and with nitrogen can put it further. Its conduction edge passes over up to as many empty levels that are spread over fewer than ten atoms.", "run_times": ["r²SCAN and HSE06 on the channel's crystal in our DFT code (8 atoms): 40 s on 16 vCPUs (AMD EPYC).", "melt, quench and vibrations of the glass with PET-MAD, 6 runs (113 atoms): 3,678 to 3,972 s each on 4 vCPUs (AMD EPYC).", "r²SCAN relaxation of the glass in our DFT code, 6 runs (113 atoms): 161 to 482 s each on 16 vCPUs (AMD EPYC, Intel Xeon).", "levels of the glass in our DFT code, once with HSE06 and twice with dielectric-dependent PBE0, 6 runs (113 atoms): 420 to 601 s each on 16 vCPUs (AMD EPYC).", "melt and quench of the insulator on the channel with PET-MAD, 10 runs (236 atoms): 1,159 to 1,449 s each on 16 vCPUs (AMD EPYC).", "r²SCAN relaxation of the stack in our DFT code, 10 runs (236 atoms): 202 to 686 s each on 16 vCPUs (AMD EPYC, Intel Xeon)."]}